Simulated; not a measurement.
{"formula": "In2O3", "crystal": "In2O3", "space_group": "Ia-3", "property": "how much a point defect lowers the lattice thermal conductivity", "of": {"defect": "La on In's site", "site": "24d (0.2838, 0, 0.25)", "charge": 2, "unpaired_electrons": 0, "guest's_distance_from_that_site_in_r²SCAN_Å": 0.21, "masses_amu": {"La": 138.9, "In": 114.8}, "1e20_per_cm3_as_percent_of_the_atoms": 0.13}, "series": ["Defects on In's site in In2O3, at a charge of +2, as scatterers of heat", "La on In's site in In2O3, at each charge, as a scatterer of heat", "La on In's site in different crystals, at a charge of +2, as a scatterer of heat"], "method": {"programs": "VASP 6.6.1 for the forces, phono3py 4.13 for three-phonon scattering and the Boltzmann equation, FourPhonon 1.3 for four-phonon scattering, and our own scripts for the sum over the three lowest branches, isotope scattering (by Tamura's formula), relaxations, force constants and T-matrix", "steps": ["The defect's spin and starting structure were taken from a separate search of ours in VASP, among several structures.", "It was relaxed in r²SCAN in supercells of 80 and 160 sites, and from r²SCAN's structure in HSE06 and in PBEsol in 80, each at that method's own lattice constants, in a uniform background charge. Its distances and stretching constants are given for the large supercell in r²SCAN, and for the small one in the other two.", "In each of those, force constants were calculated for the guest and its first neighbours, and for any far-moved or spin-bearing atoms and their neighbours, by moves of ±0.02 Å, with symmetry used for equivalent atoms. In r²SCAN's small supercell that was done for the nearest 17 atoms, out to about the second neighbours, and every method takes the outer ones' part from there. In r²SCAN's large supercell it was also done for 4 atoms at the ends of the bonds beyond those that the strain weakens most, and every method takes their part from there. HSE06 and PBEsol take the change from the small supercell to the large one from r²SCAN. Further out, to about 9 Å, the change in the force constants comes from the defect's strain and the pure crystal's third-order constants.", "Each phonon's rate of scattering is the T-matrix's, which holds to all orders for one defect in an endless crystal (after Mingo and others, 2010). It's averaged over the defect's orientations, multiplied by the concentration, and added to the phonon's other rates. A rate that is given for a frequency is a weighted mean over the phonons within about 12% of it, each scaled to it as the fourth power (or within about 20% and as the square, for the pure crystal's). So near a sharp resonance it can be far from the rate at that very frequency. Mass and bonds interfere, so their separate parts don't add up to the whole. A resonance here is a frequency at which one scattering channel's phase shift rises through an odd multiple of π/2, where that channel scatters as strongly as it can. It may be sharp or very broad, and is counted only if the shift goes on by at least 0.1π before it falls back. The shifts are found with the crystal's spectrum smoothed over about 0.2% of its highest frequency, so a resonance that needs a sharper feature of that spectrum, such as a flat band's edge, isn't counted. In 200 tests on coarser grids of frequencies and wavevectors, 96% gave the same result within 3%. In the others the lowest resonance moved by up to 60%, or was found on only one grid.", "The pure crystal was relaxed in each method, at 0 K and with no thermal expansion. HSE06's was relaxed in r²SCAN with the hybrid's change in the forces and stress added, as found in a supercell of 80 atoms.", "Its harmonic force constants come from moving each atom by ±0.02 Å, in r²SCAN in a supercell of 160 atoms. HSE06's and PBEsol's are those, plus the method's own difference from r²SCAN in 80 atoms. Each supercell has one k-point, away from Γ, and a cutoff of 420 eV. The dipoles' long-range part has VASP's Born charges in PBEsol, and the electronic permittivity in r²SCAN from our DFT code. It's multiplied by 1.06 in HSE06 and 0.88 in PBEsol, as fitted to their distant force constants.", "Its third- and fourth-order constants were fitted to the forces in small, randomly shaken supercells, in r²SCAN and in PBEsol. HSE06 has no fit of its own. It takes r²SCAN's, with the third order multiplied by 1.03, the ratio of the two methods' cubic forces in one shaken supercell.", "The conductivity is the lattice's alone, with three-phonon, four-phonon and natural isotope scattering, and is a mean over directions unless one is named. Relaxation times were summed over a mesh of 343 wavevectors, except in the three lowest branches, which our own script summed over 6,000 distinct ones that crowd towards Γ. There the three- and four-phonon rates are interpolated, with the three-phonon ones near Γ calculated on meshes two and four times as fine. For longer waves than were calculated, both are taken to fall as the square of the frequency. What the full solution of the Boltzmann equation adds to the relaxation times' result was taken from a mesh of 125 wavevectors, and the tunnelling between branches was added."], "known_error": "This method missed our pass mark against measurements at 300 K. For 11 impurities that give few free carriers, r²SCAN's added thermal resistivity is typically off by a factor of 1.6, either way, where the mark was 1.5. The worst three are off by 2.5 to 3, and the conductivity itself typically by 22%. Of 21 pairs of their samples that differ clearly, 15 are in the right order. A twelfth impurity gave no result. No oxide is in that check. It's much worse for dopants that give free carriers. For five in Si, 3C-SiC and GaN, the measured added resistivity is typically four times r²SCAN's, and can be far more, probably because the carriers' own scattering is left out. So these values aren't those of a crystal with that many free carriers. The change in the force constants is cut off beyond the nearest atoms, in every method alike. Against r²SCAN's own forces for a frozen sound wave, on ten dopants, that put the bonds' part of the scattering off by about 10% in the middle of the acoustic band, and by a typical factor of 1.5 (2.7 at worst) at the lowest frequencies tested, either way. Against published calculations of 12 defects, r²SCAN's added resistivity is within 40% for nine. For three shallow dopants it's about two to four times smaller than theirs, which we haven't explained."}, "results": {"r²SCAN": {"mean_conductivity_at_300_K_without_free_carriers_W_per_m_K": {"pure": 12.9, "1e17 per cm³": 12.9, "1e18 per cm³": 12.6, "1e19 per cm³": 11.1, "1e20 per cm³": 6.81, "1e21 per cm³": 2.89}, "defects_per_cm3_that_lower_it_by": {"a tenth": 6.7e+18, "half": 1.2e+20}, "with_1e20_defects_per_cm3": {"fall_at_300_K_percent": 47, "added_thermal_resistivity_at_300_K_m_K_per_kW": 69, "conductivity_at_300_K_with_part_of_the_scattering_W_per_m_K": {"the change of mass alone": 12.8, "the change of the bonds alone": 6.94}, "other_conductivities_W_per_m_K": {"at 200 K": {"pure": 22.4, "with_defects": 8.95}, "at 400 K": {"pure": 9.29, "with_defects": 5.67}, "at 600 K": {"pure": 6.12, "with_defects": 4.35}, "with boundaries that limit free paths to 20 nm, at 300 K": {"pure": 3.85, "with_defects": 2.99}, "with boundaries that limit free paths to 100 nm, at 300 K": {"pure": 6.41, "with_defects": 4.01}, "with boundaries that limit free paths to 1000 nm, at 300 K": {"pure": 10.1, "with_defects": 5.24}}, "below_which_half_of_the_heat_is_carried_by_relaxation_times_at_300_K": {"frequency_THz": {"pure": 1.6}, "free_path_nm": {"pure": 140}}, "mean_scattering_rates_of_phonons_at_300_K_per_ns": {"0.5 THz": {"by_the_defects": 1.5, "by_their_mass_alone": 0.0007, "by_their_bonds_alone": 1.5, "in_the_pure_crystal": 4.0}, "1 THz": {"by_the_defects": 61, "by_their_mass_alone": 0.012, "by_their_bonds_alone": 56, "in_the_pure_crystal": 14}, "1.5 THz": {"by_the_defects": 160, "by_their_mass_alone": 0.066, "by_their_bonds_alone": 160, "in_the_pure_crystal": 30}, "2 THz": {"by_the_defects": 120, "by_their_mass_alone": 0.26, "by_their_bonds_alone": 99, "in_the_pure_crystal": 52}, "3 THz": {"by_the_defects": 120, "by_their_mass_alone": 2.2, "by_their_bonds_alone": 110, "in_the_pure_crystal": 110}, "4 THz": {"by_the_defects": 98, "by_their_mass_alone": 4.7, "by_their_bonds_alone": 94, "in_the_pure_crystal": 190}}}, "lowest_resonance": {"frequency_THz": 1.4}, "the_guest's_neighbours": [{"to": "2 O", "distance_Å": 2.31, "stretching_constant_eV_per_Å2": 6.7}, {"to": "2 O", "distance_Å": 2.33, "stretching_constant_eV_per_Å2": 5.6}, {"to": "2 O", "distance_Å": 2.35, "stretching_constant_eV_per_Å2": 6.6}], "In's_neighbours_in_the_pure_crystal": [{"to": "2 O", "distance_Å": 2.14, "stretching_constant_eV_per_Å2": 6.1}, {"to": "2 O", "distance_Å": 2.21, "stretching_constant_eV_per_Å2": 3.6}, {"to": "2 O", "distance_Å": 2.23, "stretching_constant_eV_per_Å2": 3.3}], "principal_stiffnesses_against_moving_that_atom_alone_eV_per_Å2": {"La": [13.9, 17.4, 22.7], "In in the pure crystal": [12.9, 16.6, 19.3]}}, "HSE06": {"mean_conductivity_at_300_K_without_free_carriers_W_per_m_K": {"pure": 12.3, "1e17 per cm³": 12.3, "1e18 per cm³": 12.2, "1e19 per cm³": 11.4, "1e20 per cm³": 7.89, "1e21 per cm³": 3.7}, "defects_per_cm3_that_lower_it_by": {"a tenth": 1.4e+19, "half": 2.4e+20}, "with_1e20_defects_per_cm3": {"fall_at_300_K_percent": 36, "added_thermal_resistivity_at_300_K_m_K_per_kW": 45, "conductivity_at_300_K_with_part_of_the_scattering_W_per_m_K": {"the change of mass alone": 12.2, "the change of the bonds alone": 8.06}, "other_conductivities_W_per_m_K": {"at 200 K": {"pure": 21.1, "with_defects": 10.9}, "at 400 K": {"pure": 8.93, "with_defects": 6.39}, "at 600 K": {"pure": 5.99, "with_defects": 4.79}, "with boundaries that limit free paths to 20 nm, at 300 K": {"pure": 3.85, "with_defects": 3.07}, "with boundaries that limit free paths to 100 nm, at 300 K": {"pure": 6.29, "with_defects": 4.28}, "with boundaries that limit free paths to 1000 nm, at 300 K": {"pure": 9.77, "with_defects": 6.03}}, "below_which_half_of_the_heat_is_carried_by_relaxation_times_at_300_K": {"frequency_THz": {"pure": 1.6}, "free_path_nm": {"pure": 130}}, "mean_scattering_rates_of_phonons_at_300_K_per_ns": {"0.5 THz": {"by_the_defects": 0.38, "by_their_mass_alone": 0.00065, "by_their_bonds_alone": 0.38, "in_the_pure_crystal": 4.2}, "1 THz": {"by_the_defects": 8.4, "by_their_mass_alone": 0.011, "by_their_bonds_alone": 8.0, "in_the_pure_crystal": 14}, "1.5 THz": {"by_the_defects": 75, "by_their_mass_alone": 0.062, "by_their_bonds_alone": 66, "in_the_pure_crystal": 32}, "2 THz": {"by_the_defects": 130, "by_their_mass_alone": 0.24, "by_their_bonds_alone": 110, "in_the_pure_crystal": 55}, "3 THz": {"by_the_defects": 120, "by_their_mass_alone": 2.1, "by_their_bonds_alone": 110, "in_the_pure_crystal": 120}, "4 THz": {"by_the_defects": 99, "by_their_mass_alone": 4.8, "by_their_bonds_alone": 94, "in_the_pure_crystal": 210}}}, "lowest_resonance": {"frequency_THz": 1.9}, "the_guest's_neighbours": [{"to": "2 O", "distance_Å": 2.3, "stretching_constant_eV_per_Å2": 6.9}, {"to": "2 O", "distance_Å": 2.32, "stretching_constant_eV_per_Å2": 5.7}, {"to": "2 O", "distance_Å": 2.33, "stretching_constant_eV_per_Å2": 6.7}], "In's_neighbours_in_the_pure_crystal": [{"to": "2 O", "distance_Å": 2.13, "stretching_constant_eV_per_Å2": 5.9}, {"to": "2 O", "distance_Å": 2.21, "stretching_constant_eV_per_Å2": 3.4}, {"to": "2 O", "distance_Å": 2.22, "stretching_constant_eV_per_Å2": 3.3}], "principal_stiffnesses_against_moving_that_atom_alone_eV_per_Å2": {"La": [14.3, 18.2, 23.7], "In in the pure crystal": [12.9, 16.7, 19.6]}}, "PBEsol": {"mean_conductivity_at_300_K_without_free_carriers_W_per_m_K": {"pure": 12.2, "1e17 per cm³": 12.2, "1e18 per cm³": 12.0, "1e19 per cm³": 10.8, "1e20 per cm³": 6.78, "1e21 per cm³": 2.95}, "defects_per_cm3_that_lower_it_by": {"a tenth": 8.1e+18, "half": 1.4e+20}, "with_1e20_defects_per_cm3": {"fall_at_300_K_percent": 44, "added_thermal_resistivity_at_300_K_m_K_per_kW": 66, "conductivity_at_300_K_with_part_of_the_scattering_W_per_m_K": {"the change of mass alone": 12.1, "the change of the bonds alone": 6.91}, "other_conductivities_W_per_m_K": {"at 200 K": {"pure": 21.1, "with_defects": 9.03}, "at 400 K": {"pure": 8.81, "with_defects": 5.59}, "at 600 K": {"pure": 5.85, "with_defects": 4.27}, "with boundaries that limit free paths to 20 nm, at 300 K": {"pure": 3.67, "with_defects": 2.86}, "with boundaries that limit free paths to 100 nm, at 300 K": {"pure": 6.1, "with_defects": 3.88}, "with boundaries that limit free paths to 1000 nm, at 300 K": {"pure": 9.62, "with_defects": 5.18}}, "below_which_half_of_the_heat_is_carried_by_relaxation_times_at_300_K": {"frequency_THz": {"pure": 1.5}, "free_path_nm": {"pure": 130}}, "mean_scattering_rates_of_phonons_at_300_K_per_ns": {"0.5 THz": {"by_the_defects": 1.2, "by_their_mass_alone": 0.00076, "by_their_bonds_alone": 1.2, "in_the_pure_crystal": 4.2}, "1 THz": {"by_the_defects": 43, "by_their_mass_alone": 0.013, "by_their_bonds_alone": 40, "in_the_pure_crystal": 14}, "1.5 THz": {"by_the_defects": 150, "by_their_mass_alone": 0.074, "by_their_bonds_alone": 150, "in_the_pure_crystal": 31}, "2 THz": {"by_the_defects": 110, "by_their_mass_alone": 0.3, "by_their_bonds_alone": 96, "in_the_pure_crystal": 56}, "3 THz": {"by_the_defects": 110, "by_their_mass_alone": 2.6, "by_their_bonds_alone": 110, "in_the_pure_crystal": 120}, "4 THz": {"by_the_defects": 93, "by_their_mass_alone": 4.8, "by_their_bonds_alone": 89, "in_the_pure_crystal": 190}}}, "lowest_resonance": {"frequency_THz": 1.4}, "the_guest's_neighbours": [{"to": "2 O", "distance_Å": 2.31, "stretching_constant_eV_per_Å2": 6.4}, {"to": "2 O", "distance_Å": 2.32, "stretching_constant_eV_per_Å2": 5.6}, {"to": "2 O", "distance_Å": 2.34, "stretching_constant_eV_per_Å2": 6.4}], "In's_neighbours_in_the_pure_crystal": [{"to": "2 O", "distance_Å": 2.14, "stretching_constant_eV_per_Å2": 5.8}, {"to": "2 O", "distance_Å": 2.21, "stretching_constant_eV_per_Å2": 3.5}, {"to": "2 O", "distance_Å": 2.23, "stretching_constant_eV_per_Å2": 3.3}], "principal_stiffnesses_against_moving_that_atom_alone_eV_per_Å2": {"La": [13.5, 16.5, 22.0], "In in the pure crystal": [12.3, 15.7, 18.3]}}}, "agreement": "At 300 K, 1e20 of these defects per cm³ lower the mean conductivity by 47% in r²SCAN, 36% in HSE06 and 44% in PBEsol. So the methods roughly agree on the added resistivity, whose largest value is 1.52 times the smallest. Beside that of the In that it replaces, the guest's mean stiffness is 11% higher in r²SCAN, 14% higher in HSE06 and 12% higher in PBEsol. In every method the change of the bonds alone scatters more than that of mass. The lowest resonance is at 1.4 THz in r²SCAN, 1.9 THz in HSE06 and 1.4 THz in PBEsol.", "structure": {"host": {"cell_in_Å": {"r²SCAN": {"a": 10.176}, "HSE06": {"a": 10.151}, "PBEsol": {"a": 10.17}}, "sites_in_r²SCAN": [["In", "8a", 0.0, 0.0, 0.0], ["In", "24d", 0.2838, 0.0, 0.25], ["O", "48e", 0.0954, 0.1402, 0.6321]], "starting_structure": "a measured one from the Crystallography Open Database"}, "the_guest's_place_in_r²SCAN_as_fractions_of_the_cell": [0.303, 0.0, 0.25], "nearby_atoms_in_r²SCAN_in_Å_from_the_guest_with_x_along_a_and_y_in_the_plane_of_a_and_b": [["La", 0.0, 0.0, 0.0], ["O", 1.03, -1.6, -1.32], ["O", 1.03, 1.6, 1.32], ["O", 0.71, 1.41, -1.71], ["O", 0.71, -1.41, 1.71], ["O", -2.22, 0.51, 0.55], ["O", -2.23, -0.5, -0.55], ["In", 2.05, 2.6, -0.37], ["In", 2.05, -2.6, 0.37], ["In", 2.06, -0.01, -2.62], ["In", 2.06, 0.01, 2.62], ["In", -0.48, 2.31, 2.68], ["In", -0.48, -2.31, -2.68], ["O", 3.34, 0.95, -1.11], ["O", 3.34, -0.95, 1.11]]}, "notes": {"on all the methods": ["These values are for this defect alone, spread at random, with no clusters or precipitates. The higher concentrations may be far more than the crystal can dissolve.", "A charged defect comes with free carriers or with other defects that balance its charge, and their own scattering is left out, as is any heat that carriers conduct. For a shallow dopant, the free carriers can scatter more than the dopant does.", "The charge's pull on the ions is included only within the supercell. In 16 tests in r²SCAN, carrying it on to 11 Å by Coulomb's law typically raised the added resistivity by about 10% (from −4 to +21%), so it's probably a little low here, unless other charges screen that pull. The rates at the lowest frequencies typically rose by half, and at most nearly threefold, while some others fell. In 56 more tests it moved the lowest resonance by over 10% in about a tenth, and at most by a factor of two.", "Spin–orbit coupling is left out.", "In r²SCAN, the added resistivity at 1e20 per cm³ changes by 3.6% without the finest mesh of wavevectors, by relaxation times, and by under 0.1% if the second neighbours' own force constants come from the strain alone.", "The pure crystal's own force constants and scattering rates were calculated once beforehand, in 3,267 core-hours, which the runs below leave out.", "VASP prints its BRMIX warning once in a charged cell's first, rough run, since that starts from neutral atoms' density. That one is harmless."], "on r²SCAN": ["An atom beside the defect is held so loosely that it would move by 0.17 Å (root mean square) along its softest direction at 300 K, against 0.07 Å in the pure crystal. Harmonic force constants describe that poorly, so these values are rough."], "on PBEsol": ["An atom beside the defect is held so loosely that it would move by 0.17 Å (root mean square) along its softest direction at 300 K, against 0.08 Å in the pure crystal. Harmonic force constants describe that poorly, so these values are rough."]}, "run_times": ["r²SCAN relaxation in VASP (80 atoms): 949 s on 16 vCPUs (AMD EPYC).", "r²SCAN force constants in VASP, 3 runs (80 atoms): 2,755 to 6,188 s each on 16 vCPUs (AMD EPYC).", "the change in the force constants, and the supercell's stability, 5 runs: 1 to 4 s each on 4 vCPUs (AMD EPYC).", "r²SCAN relaxation in VASP, 2 runs (160 atoms): 759 to 1,851 s each on 32 vCPUs (AMD EPYC, Intel Xeon).", "r²SCAN force constants in VASP, 9 runs (160 atoms): 1,570 to 5,649 s each on 32 vCPUs (AMD EPYC, Intel Xeon).", "the T-matrix, and the Boltzmann equation in phono3py, 3 runs: 318 to 328 s each on 16 vCPUs (AMD EPYC, Intel Xeon).", "the scattering's phase shifts, for any resonances, 3 runs: 80 to 81 s each on 16 vCPUs (Intel Xeon).", "HSE06 relaxation in VASP (80 atoms): 1,327 s on 32 vCPUs (Intel Xeon).", "HSE06 force constants in VASP, 7 runs (80 atoms): 1,945 to 2,344 s each on 32 vCPUs (AMD EPYC, Intel Xeon).", "PBEsol relaxation in VASP (80 atoms): 308 s on 16 vCPUs (Intel Xeon).", "PBEsol force constants in VASP (80 atoms): 2,443 s on 16 vCPUs (Intel Xeon)."]}